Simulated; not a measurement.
{"formula": "Cu3V(PO4)4", "space_group": "Pm", "property": "magnetic ground state among collinear orders", "method": {"name": "r²SCAN", "program": "dft", "known_error": "On oxides and halides that come out as metals without a U in our tests, it told rightly whether a magnet has a net moment or is an antiferromagnet in 25 of 44, and gave moments to 32 of 38 that have no magnetic order. Its competing phases and elements may have used one too. Put on one zero, their energies agreed within 0.13 meV per atom in nine of ten, but about one magnetic run in fifty ended in another state."}, "notes": ["The moments are spins alone, and a site's is that within a sphere whose radius is about 0.4 of its atom's shortest bond.", "A label such as Cu1 counts that element's sites, in the structure's order.", "Without a U, r²SCAN can turn an insulating oxide or halide with moments into a metal.", "r²SCAN can give a metal moments that are too large, or that the real one lacks, and can choose the wrong order."], "caution": "Some of these results are doubtful; see the notes after them.", "values": {"magnetic_order": "ferrimagnetic", "kind_of_order_is_decided_in_this_method": false, "net_moment_μB_per_formula_unit": 2.0, "magnetisation_T": 0.087, "site_moments_μB": {"Cu1": 0.96, "Cu2": -0.67, "Cu3": 0.85, "O1": -0.05, "O2": 0.11, "O4": 0.05, "O6": 0.04, "O8": 0.08, "O9": 0.11, "O11": 0.17}, "spin_polarisation_at_fermi_level_percent": -100, "whole_band_gap_of_the_insulating_spin_eV": 0.61, "list_of_orders": [{"order": "the ground state's order (spins opposed in none of the Cu1–Cu3 pairs at 3.72 Å, none at 3.85 Å, all of the Cu1–Cu2 pairs at 5.02 Å and all at 5.19 Å)", "energy_meV_per_magnetic_atom": -4.1}, {"order": "parallel spins", "energy_meV_per_magnetic_atom": 0}, {"order": "spins opposed in all of the Cu1–Cu3 pairs at 3.72 Å, none at 3.85 Å, all of the Cu1–Cu2 pairs at 5.02 Å and none at 5.19 Å", "energy_meV_per_magnetic_atom": 2.7}]}, "structure": {"cell": {"a": 4.777, "b": 5.793, "c": 9.631, "beta": 90.27}, "sites": [["Cu", "1a", 0, 0, 0], ["Cu", "1a", 0.3537, 0, 0.51], ["Cu", "1b", 0.5218, 0.5, 0.9488], ["V", "1b", 0.8923, 0.5, 0.4468], ["P", "1a", 0.547, 0, 0.8191], ["P", "1a", 0.8621, 0, 0.3147], ["P", "1b", 0.3154, 0.5, 0.6326], ["P", "1b", 1.0474, 0.5, 0.1255], ["O", "1a", 0.1754, 0, 0.3375], ["O", "1a", 0.2327, 0, 0.8408], ["O", "1a", 0.5949, 0, 0.6618], ["O", "1a", 0.7714, 0, 0.1658], ["O", "1b", 0.0908, 0.5, 0.2926], ["O", "1b", 0.2866, 0.5, 0.7855], ["O", "1b", 0.6205, 0.5, 0.5841], ["O", "1b", 0.7329, 0.5, 0.1138], ["O", "2c", 0.1995, 0.2895, 0.0671], ["O", "2c", 0.1495, 0.3024, 0.5565], ["O", "2c", 0.7058, 0.2052, 0.8889], ["O", "2c", 0.7286, 0.216, 0.3925]], "relaxed_in": "r²SCAN", "starting_structure": "a calculated one from the Alexandria database"}, "ground_state": {"method": "r²SCAN", "program": "dft", "energy_above_hull_meV_per_atom": 86}, "notes_on_the_results": {"notes": ["By their coarse meshes of k-points, the list's energies can be several meV off.", "The polarisation is averaged over about 0.1 eV, and is negative since it favours the minority spin.", "The crystal's relaxation moved far from the starting structure.", "The magnetic order is undecided, since the lowest states are too close to rank with confidence. One of them has opposed spins and no net moment, and the values are for another. Spins are parallel out to 4.78 Å, and opposed in all of the Cu1–Cu2 pairs at 5.02 Å and in all of the Cu2–Cu3 pairs at 5.18 Å.", "This is the lowest state found from 21 collinear starts. The list's distances and energies, per Cu, are from rougher runs with fewer k-points, on the structure relaxed from parallel spins. With the full k-points, and relaxed only where that promised a gain, this state lies 4.1 meV per Cu below parallel spins. Relaxing this order promised next to no gain, so its structure is the one to which the parallel start relaxed. The list leaves out further states, from +3.0 up.", "It is a half-metal, with its gap in the majority spin."]}}